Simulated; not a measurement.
{"formula": "GaAl2N3", "space_group": "Cc", "property": "point defect", "of": {"defect": "Fe on Ga's site"}, "method": {"name": "r²SCAN supercell at one k-point, searched from several starting structures in PBEsol, relaxed in VASP, given its energies by single points in our DFT code, corrected for its size, and set against HSE06's band edges", "program": "VASP 6.6.1 for the supercells' structures, with our DFT code for their energies, our DFT code for the band edges and the permittivity, and pydefect 0.10.1 for the correction", "known_error": "Twenty-nine levels of Ti to Cu, nearly all in tetrahedral semiconductors, were 0.2 eV from measured ones on average, but both in gaps of over 3.5 eV were 0.8 too high; formation energies were 0.5 eV off for Schottky and Frenkel pairs, nearly all in halides, and a like calculation of neutral oxygen vacancies was 0.8 eV off. All those tests but the oxygen vacancies' had VASP's energies for the supercells, and not our DFT code's. The cells weren't relaxed again in our DFT code, which would usually change the energies only slightly. A capture's relaxation and emission peak are more sensitive to that."}, "notes": ["Charges from +3 to −3 were calculated, in a supercell of 96 atoms whose images lie 10.8 Å apart. There, at one mean-value k-point, away from Γ, VASP relaxed 35 defect structures with PBEsol, and then, with r²SCAN, the best at each charge that the defect held. A relaxation stops, often at its first step in the second functional, once it is predicted to gain under 4 meV more in the first or 8 meV in the second, and that gain is counted. One that runs out of steps may have up to 50 meV left. The size correction (after Kumagai and Oba) uses a static permittivity of 8.5 to 8.6 by axis.", "Where Fe has a partly filled d or f shell, its levels are less sure, since r²SCAN misplaces such a shell.", "N₂ is taken as no richer than at 1000 K and 1 bar, and all else is at 0 K.", "The remaining notes are on the crystal's structure and ground state.", "The gap in r²SCAN is typically 20 to 30% too narrow, by our tests."], "caution": "Some of these results are doubtful; see the notes after them.", "structure": {"cell": {"a": 5.403, "b": 9.359, "c": 5.404, "beta": 109.48}, "sites": [["Ga", "4a", 0, 0.0844, 0], ["Al", "4a", 0, 0.2512, 0.4998], ["Al", "4a", 0.4993, 0.0831, 0.4998], ["N", "4a", 0.3692, 0.4123, 0.118], ["N", "4a", 0.3716, 0.245, 0.6281], ["N", "4a", 0.3837, 0.083, 0.1286]], "relaxed_in": "r²SCAN", "starting_structure": "a calculated one from the Alexandria database"}, "values": {"host_band_gap_eV": 4.57, "stable_charges": [2, 1, 0, -1], "transition_levels": [{"charges": "+2/+1", "above_valence_band_eV": 0.37, "below_conduction_band_eV": 4.19}, {"charges": "+1/0", "above_valence_band_eV": 0.92, "below_conduction_band_eV": 3.65}, {"charges": "0/-1", "above_valence_band_eV": 3.65, "below_conduction_band_eV": 0.91}], "formation_energy_with_fermi_level_at_valence_band_top_eV": {"+3": 0.15, "+2": 0.11, "+1": 0.48, "0": 1.4, "-1": 5.05, "-2": 10.26}, "formation_energy_with_fermi_level_in_mid_gap_eV": 1.4, "growth_for_these_energies": {"favours_the_defect": "most", "chemical_potentials_from_elements_at_0_K_eV": {"Fe": -0.08, "Ga": -0.28}, "in_equilibrium_with": ["the phases into which the crystal would decompose, in its place", "N₂ gas at 1000 K and 1 bar", "solid GaN from the Materials Project", "solid Fe₃Ga from the Materials Project"]}, "unpaired_electrons": {"+2": 3, "+1": 4, "0": 5, "-1": 4}, "capture_of_a_carrier": {"charge_before": 1, "captures": "electron", "zero_phonon_line_eV": 3.65, "relaxation_energy_eV": 0.55, "mean_phonon_energy_meV": 83, "huang_rhys_factor": null, "classical_barrier_to_nonradiative_capture_eV": null, "emission_peak_if_radiative_eV": 3.1, "emission_width_at_300_K_eV": 0.53}}, "ground_state": {"method": "r²SCAN", "program": "our DFT code", "energy_above_hull_meV_per_atom": 18, "magnetic_order": "none"}, "notes_on_the_results": {"notes": ["Aligned by the mean electrostatic potential, HSE06's valence-band top lies 0.64 eV below r²SCAN's, and its conduction-band bottom 0.06 eV above r²SCAN's, whose gap is 3.87 eV with the supercell's settings. Unless it is said below, a deep level stays put while those edges move, so its depth changes by that edge's shift.", "The formation energies and levels are from single points in our DFT code with r²SCAN, at the same k-point, on the structures that VASP relaxed: the perfect cell's and the defect's at charges of +3, +2, +1, 0, −1, −2 and −3. The elements' energies are our DFT code's too, as the chemical potentials are. The structures, the spins, the orbitals that decide which states count and the relaxation that follows a capture are VASP's. So are r²SCAN's own gap and band edges above.", "At a charge of −1, with four unpaired electrons and 93% of the atoms' spin on one Fe, it has 4 N at 2.02 to 2.05 Å, where Ga had 4 N at 1.95 Å. At a charge of 0, with five unpaired electrons and 85% of the atoms' spin on one Fe, it has 4 N at 1.97 Å, where Ga had 4 N at 1.95 Å. At a charge of +1, with four unpaired electrons and 89% of the atoms' spin on one Fe, it has 4 N at 1.89 to 1.93 Å, where Ga had 4 N at 1.95 Å. At a charge of +2, with three unpaired electrons and 88% of the atoms' spin on one Fe, it has 4 N at 1.83 to 1.88 Å, where Ga had 4 N at 1.95 Å.", "These energies put the crystal 18 meV per atom above its competing phases of other formulas, which is within the functional's error, so it is taken as level with them, which narrows the chemical potentials' range or fixes them.", "At a charge of +1 the defect can capture an electron from the conduction-band bottom, which frees 3.65 eV. The atoms then move, and give 0.55 eV to phonons, so the emission peaks at 3.10 eV. Of that relaxation, 0.19 eV is the correction for the cell's size, mostly for the ions' polarisation beyond it. The motion and its forces are only those within the cell. By the forces that set off that motion, the phonons' mean energy is 83 meV. That makes the band 0.51 eV wide at half its height in the cold, and 0.53 eV at 300 K. The classical barrier to capture and the Huang–Rhys factor are too sensitive to the small forces that were left on the initial structure to be given. Any error in HSE06's gap passes into these energies. Stiff modes rule the phonons' mean energy, so a Huang–Rhys factor made from it would be a lower bound. This isn't the light of a transition within Fe's own d or f shells, which wasn't calculated. In our tests in GaN, this method's emission peaks were 0.15 to 0.9 eV too low.", "With the Fermi level at the valence-band top, the formation energy is 16.03 eV at a charge of −3. By these runs that charge is never stable, and in a larger cell the defect may not keep it.", "At a charge of +3, where it isn't stable, the last carriers may be the band's own, which only so small a cell holds near the defect. The size correction reaches 1.8 eV, so the energy at a charge of +3 is less sure. The level (+2/+1) lies inside r²SCAN's own valence band, and would leave the gap if it moved with that edge to HSE06's. Only the nearest neighbours are listed, so longer bonds may be left out. HSE06 often makes so wide a gap too narrow, by a few tenths of an eV or, in the widest, by over 2 eV, so levels may lie further from one edge or both than is given, and one just inside the true gap may be missed. The edges' error also passes into the formation energies of charged states, and of those with a shallow or localised carrier.", "The remaining notes are on the crystal's structure and ground state.", "Another structure of this formula, one from the Materials Project in space group Cm, lies 12 meV per atom below the crystal."]}, "run_times": {"this_property": ["Our DFT code, r²SCAN single point (12 atoms, 80 k-points): 8 s on 4 vCPUs (AMD EPYC).", "Our DFT code, HSE06 single point with band energies (12 atoms, 36 k-points, bands at 1 k-point): 21 s on 16 vCPUs (AMD EPYC).", "Our DFT code, r²SCAN single point with band energies (12 atoms, 135 k-points, bands at 4 k-points): 12 s on 4 vCPUs (AMD EPYC).", "Our DFT code, r²SCAN DFPT Γ-point phonons, permittivity and Born charges with their ground state (12 atoms, 80 k-points, further k-points of its own for the field's response): 26 s on 16 vCPUs (AMD EPYC).", "pydefect, finite-size charge corrections, 40 runs: 2 to 3 s each on 4 vCPUs, summing to 92 s.", "Our DFT code, r²SCAN single point, 8 runs (96 atoms, 1 k-point): from 28 s to 4.0 min (spin-polarised, charged cell) on 4 vCPUs (Intel Xeon), summing to 17 min.", "Its runs, timed or not, include those on the perfect crystal, and any on an element, but not those behind its hull of competing phases."]}}